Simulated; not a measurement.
{"formula": "HoWO4Cl", "space_group": "C2/m", "property": "Seebeck coefficient against doping and temperature", "of": {"carriers": "holes"}, "method": {"name": "Boltzmann equation at a constant relaxation time, on HSE06's bands without spin–orbit coupling, as our own script fitted them to its levels and r²SCAN's", "program": "Our DFT code and BoltzTraP2 26.3.1", "known_error": "In our only tests with gaps over 1 eV in r²SCAN, on three oxides and TiCoSb, whose gaps reach 2.2 eV, it fell short of all 14 measured coefficients, typically by a third. Those tests were with spin–orbit coupling."}, "notes": ["BoltzTraP2 interpolated the bands from 514 k-points that symmetry leaves distinct, and misses further points near the edges by about 1 meV.", "Each mass is that of one parabolic band with as many holes and the same conductivity or Seebeck coefficient.", "While one sign of carrier conducts, the coefficient depends on how the relaxation time changes with energy, and not on its length. The second set of values has scattering in proportion to the density of states, which in doped crystals missed measurements by more, nearly always falling short, and sometimes had the wrong sign.", "The highest power factor is sought among the dopings of 10¹⁷ to 10²¹ per cm³ that give the coefficient the carriers' own sign, and leave the Fermi level within 0.5 eV of the gap.", "Doping only moves the Fermi level in the static crystal's bands, which is crude at 10²¹ per cm³. Phonon drag and polarons are left out, and whether the crystal can be so doped or so heated isn't calculated.", "The remaining notes are on the crystal's structure and ground state.", "Ho is calculated as trivalent, with its 4f electrons held in the core, so their moment and levels are left out. Its PAW file is pslibrary's, regenerated with an added f projector that was set by agreement with VASP.", "The gap in r²SCAN is usually too narrow, but the 4f levels that are left out, above all Pr's and Tb's, can really lie inside a wide gap, and make the real one narrower still.", "The ground state's values with spin–orbit coupling are our DFT code's without it, plus the changes that VASP finds in r²SCAN, since our DFT code can't add it with our PAW files that hold 4f electrons in the core."], "caution": "Some of these results are doubtful; see the notes after them.", "values": {"net_doping_per_cm3": [1e+18, 1e+19, 1e+20, 1e+21], "seebeck_coefficient_microvolt_per_K": {"300 K": [716, 518, 318, 108], "600 K": [747, 549, 349, 141], "900 K": [763, 565, 366, 159]}, "seebeck_coefficient_with_scattering_by_density_of_states_microvolt_per_K": {"300 K": [756, 557, 358, 145], "600 K": [784, 586, 386, 174], "900 K": [791, 592, 392, 181]}, "seebeck_coefficient_by_axis_microvolt_per_K": {"best conducting": {"300 K": [717, 518, 318, 108], "600 K": [747, 549, 349, 141], "900 K": [763, 564, 365, 158]}, "second": {"300 K": [646, 448, 247, 31], "600 K": [710, 513, 316, 151], "900 K": [895, 698, 506, 367]}, "third": {"300 K": [650, 451, 251, 45], "600 K": [712, 516, 319, 146], "900 K": [884, 689, 496, 355]}}, "conductivity_over_relaxation_time_1e18_per_ohm_m_s": {"300 K": [0.018, 0.18, 1.8, 17], "600 K": [0.017, 0.17, 1.7, 17], "900 K": [0.016, 0.16, 1.6, 16]}, "conductivity_over_relaxation_time_by_axis_1e18_per_ohm_m_s": {"best conducting": {"300 K": [0.053, 0.53, 5.3, 52], "600 K": [0.051, 0.51, 5.1, 50], "900 K": [0.049, 0.49, 4.9, 48]}, "second": {"300 K": [0.00016, 0.0016, 0.015, 0.081], "600 K": [9.4e-05, 0.00094, 0.0091, 0.066], "900 K": [0.00011, 0.0011, 0.011, 0.12]}, "third": {"300 K": [0.00013, 0.0013, 0.012, 0.07], "600 K": [8e-05, 0.0008, 0.0078, 0.059], "900 K": [9e-05, 0.0009, 0.009, 0.096]}}, "fermi_level_below_the_valence_band_top_eV": {"300 K": [-0.17, -0.11, -0.05, 0.03], "600 K": [-0.37, -0.25, -0.13, 0.02], "900 K": [-0.57, -0.39, -0.21, 0.0]}, "conductivity_mass_in_electron_masses": {"300 K": [1.6, 1.6, 1.6, 1.6], "600 K": [1.6, 1.6, 1.7, 1.7], "900 K": [1.7, 1.7, 1.7, 1.8]}, "seebeck_mass_in_electron_masses": {"300 K": [5.6, 5.6, 5.5, 3.9], "600 K": [3.6, 3.6, 3.5, 2.8], "900 K": [2.7, 2.7, 2.7, 2.2]}, "highest_power_factor_over_relaxation_time_1e10_W_per_m_K2_s": {"300 K": 27, "600 K": 36, "900 K": 42}, "doping_at_that_power_factor_per_cm3": {"300 K": 4e+20, "600 K": 6e+20, "900 K": 7e+20}, "seebeck_coefficient_at_that_power_factor_microvolt_per_K": {"300 K": 184, "600 K": 188, "900 K": 191}, "gap_of_these_bands_eV": 4.46}, "structure": {"cell": {"a": 10.225, "b": 7.21, "c": 6.825, "beta": 107.63}, "sites": [["Ho", "4i", 0.2231, 0, 0.1132], ["W", "4i", 0.3631, 0, 0.7329], ["O", "4i", 0.297, 0, 0.4638], ["O", "4i", 0.4556, 0, 0.1937], ["O", "8j", 0.201, 0.3087, 0.1556], ["Cl", "4i", 0.0095, 0, 0.7648]], "relaxed_in": "r²SCAN", "starting_structure": "a calculated one from the Materials Project"}, "ground_state": {"method": "r²SCAN", "program": "our DFT code", "energy_above_hull_meV_per_atom": 0, "magnetic_order_without_4f_moments": "none"}, "notes_on_the_results": {"notes": ["The bands are r²SCAN's, corrected by a fit to HSE06's own levels at 58 k-points. Near the edges the fit misses a point that is left out of it by about 1 meV, on average.", "The bands have a gap of 4.46 eV, against a gap of 3.59 eV in r²SCAN. The 4f electrons of Ho are held in the core. That leaves out their moments, which would scatter the carriers, and their levels, which may lie in the gap and trap them.", "Within 0.3 eV of their top, the valence bands have maxima at the zone-boundary point k = (0.5, 0.5, 0) (one valley). Here k is in the reciprocal axes of the conventional cell. Valleys with a barrier of under 15 meV between them count as one.", "These bands leave out spin–orbit coupling, which our DFT code can't give with the PAW files that we made to hold 4f in the core. It would change the coefficient wherever it splits or moves a band's edge. In VASP's r²SCAN, the bands have a gap of 3.55 eV with it, and a gap of 3.60 eV without.", "The values without an axis are for grains of all orientations side by side. In so low a symmetry the axes are the conductivity's principal ones, which are found anew at each doping and temperature. It can conduct under 5% as well along the second and along the third as it does at best, so the coefficient there is of little use."]}, "run_times": {"this_property": ["Our DFT code, r²SCAN single point with band energies, 4 runs (14 atoms, 48 k-points): from 5 s (bands at 55 k-points) to 17 s (bands at 234 k-points) on 16 vCPUs, summing to 42 s.", "Our DFT code, r²SCAN single point with band energies (14 atoms, 48 k-points, bands at 10 k-points): 15 s on 4 vCPUs (Intel Xeon).", "Gaussian-process model of a hybrid's correction to the bands, 3 runs: 2 s each on 4 vCPUs (AMD EPYC), summing to 6 s.", "Our DFT code, HSE06 single point with band energies, 2 runs (14 atoms, 3×3×3 k-mesh, light settings): 3.2 min (bands at 28 k-points) and 3.2 min (bands at 20 k-points) on 16 vCPUs (Intel Xeon).", "BoltzTraP2, band interpolation and Boltzmann transport (14 atoms, 9 bands, 514 irreducible k-points): 5 s on 4 vCPUs (AMD EPYC).", "BoltzTraP2, band interpolation and search for valleys (14 atoms, 9 bands, 514 irreducible k-points): 3 s on 4 vCPUs (AMD EPYC).", "Together these used 1.9 vCPU-hours."]}}